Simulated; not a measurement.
{"material": "amorphous Sn₄₀Ga₂₇In₂₄Zn₉ oxide", "family": "amorphous oxide semiconductors", "design": {"base": "Sn", "second": "Ga", "second_percent": 27, "third": "In", "third_percent": 24, "fourth": "Zn", "fourth_percent": 9}, "nominal_atomic_percent": {"Ga": 10.17, "In": 9.04, "O": 62.34, "Sn": 15.07, "Zn": 3.39}, "method": "One cell of this glass, which learned potentials quenched from the melt and DFT then relaxed. One cell's values scatter about the glass's. Springs kept the hot anions from pairing. So fast a quench leaves more disorder than a real glass has, and the composition may really crystallise or unmix. VASP then calculated the cells in r²SCAN+rVV10 at one k-point, without spin. A cell counts as relaxed if no force is over 0.15 eV/Å. A learned potential proposes how the ions follow a strain or a field, and directions in which it slides are pinned. That can leave one cell's modulus a fifth too high. The moduli are Voigt's averages, an upper bound. Neighbours are counted within 1.32 times the cation's usual distance to its three nearest anions, and their means are over the cations. The mean bond length averages each kind of bond's median. The formation energy is from the elements' crystals and molecules, whose runs had their own cutoff and k-meshes, with no correction. The electrons' responses are plain r²SCAN's. ε∞ is from our DFT code, by perturbation theory on a 3×3×3 mesh, with the cells as VASP had relaxed them. The ions' part of κ is VASP's, with Born charges from a finite field at one k-point. The spectrum is VASP's, of independent electrons on a 3×3×3 mesh, with the empty bands raised by HSE06's shift. Tauc's line is fitted where α is 30,000 to 200,000 per cm, and no gap is given where it ends well below the cells' lowest transitions. The index is at 633 nm, from our DFT code's ε∞, with that spectrum's dispersion.", "check_against_measurements": {"summary": "Against measurements on dense films and bulk glasses of oxides and oxynitrides, this method's mean error, and its root-mean-square error in a change, were: density 1% low and 5% (45 cases); Young's modulus 18% low and 21% (29 cases); index 1% high and 3% (34 cases); dielectric constant κ 3% low and 37% (76 cases); Tauc gap 13% low and 23% (31 cases, and 1 with no value). Over amorphous materials of all sorts, they were 1% high and 2% for 50 bond lengths, and 1% high and 13% for 53 coordination numbers. No formation energy or thermal conductivity was compared. Those cases had ε∞ from VASP's finite field at one k-point, so the index and κ with our DFT code's ε∞ haven't been compared with measurements.", "properties": {"density": {"bar": "met", "least_change_taken_as_resolved": "12%"}, "Young's modulus": {"bar": "missed, with an error in a change of 21% (23% among films), against a bar of 11% and 64% for predicting no change", "least_change_taken_as_resolved": "26%"}, "refractive index": {"bar": "missed, with an error in a change of 4.1% among films, against a bar of 3.5% and 19% for predicting no change", "least_change_taken_as_resolved": "7%"}, "dielectric constant κ": {"bar": "missed, with an error in a change of 37% (45% among films), against a bar of 15% and 90% for predicting no change", "least_change_taken_as_resolved": "57%"}, "mean bond length": {"bar": "missed, with an error in a change of 2.7% among films, against a bar of 2% and 22% for predicting no change", "least_change_taken_as_resolved": "4%"}, "mean coordination number": {"bar": "missed, with an error in a change of 13% (15% among films), against a bar of 10% and 69% for predicting no change", "least_change_taken_as_resolved": "17%"}}}, "atoms_in_the_cell": {"Ga": 9, "In": 9, "O": 61, "Sn": 15, "Zn": 4}, "density_g_per_cm3": 6.442, "youngs_modulus_gpa": 134.996, "mean_coordination": 5.514, "mean_bond_length_angstrom": 2.055, "formation_energy_ev_per_atom": -1.819, "static_dielectric_constant": 15.602, "refractive_index": 2.109, "bulk_modulus_gpa": 124.513, "shear_modulus_gpa": 51.162, "electronic_dielectric_constant": 4.241, "hse06_gap_between_levels_at_gamma_ev": 2.381, "failures": [], "structure_from_the_learned_potential": {"cubic_cell_side_angstrom": 10.655, "positions_angstrom": {"Ga": [[6.622, 6.281, 1.932], [5.524, 7.586, 6.597], [4.274, 5.214, 5.504], [7.585, 1.641, 4.247], [7.354, 8.44, 9.097], [10.443, 2.646, 6.273], [5.335, 10.61, 6.039], [9.104, 4.922, 8.024], [7.85, 2.714, 9.53]], "In": [[4.234, 10.414, 8.871], [8.694, 0.317, 6.943], [4.124, 3.074, 10.243], [7.109, 9.042, 3.829], [9.881, 4.531, 2.111], [1.055, 7.367, 2.961], [0.108, 7.879, 9.184], [4.172, 7.867, 1.009], [3.642, 9.693, 3.768]], "O": [[0.38, 6.971, 4.933], [4.684, 1.121, 10.466], [3.165, 0.62, 2.284], [4.891, 6.515, 2.587], [9.527, 1.821, 9.991], [5.872, 6.067, 5.36], [6.866, 3.188, 5.079], [1.531, 3.116, 5.779], [5.363, 8.82, 4.903], [7.847, 2.02, 7.802], [2.488, 3.402, 8.846], [8.503, 9.068, 7.709], [8.095, 7.316, 5.203], [3.675, 3.4, 1.613], [3.926, 6.65, 7.003], [7.839, 5.112, 3.048], [0.379, 3.947, 0.342], [2.536, 9.044, 5.408], [4.245, 0.822, 4.761], [8.778, 7.673, 10.066], [1.353, 0.605, 4.634], [6.507, 7.001, 8.214], [8.224, 10.076, 0.715], [8.254, 4.603, 9.652], [1.716, 6.561, 9.42], [4.241, 5.247, 9.797], [10.324, 6.544, 1.491], [0.268, 0.714, 1.945], [7.712, 7.742, 2.353], [10.368, 3.585, 7.964], [2.444, 8.813, 2.308], [6.01, 3.469, 9.085], [8.349, 0.224, 3.151], [1.066, 4.782, 3.126], [1.837, 1.211, 10.259], [9.702, 4.428, 5.411], [0.336, 9.111, 0.218], [9.751, 6.572, 7.753], [8.891, 2.741, 2.385], [5.113, 9.286, 7.318], [10.224, 8.896, 2.945], [1.569, 5.661, 6.906], [7.094, 0.18, 5.423], [6.083, 7.174, 0.211], [6.207, 9.768, 9.673], [6.143, 1.751, 2.788], [3.266, 9.306, 10.426], [5.128, 1.407, 7.254], [6.34, 4.709, 0.921], [0.764, 8.625, 7.363], [5.444, 9.529, 2.154], [7.258, 1.848, 0.435], [4.163, 3.838, 4.091], [2.753, 0.545, 7.559], [4.304, 3.979, 6.888], [2.863, 5.977, 4.514], [9.348, 1.649, 5.096], [2.509, 6.394, 1.473], [0.052, 1.058, 7.372], [9.919, 9.737, 5.551], [7.526, 4.723, 7.048]], "Sn": [[0.665, 2.594, 9.493], [3.395, 5.108, 2.681], [1.006, 4.979, 5.13], [6.178, 0.109, 0.75], [1.88, 10.368, 0.915], [9.269, 8.366, 1.229], [9.671, 7.885, 6.259], [6.298, 5.511, 9.672], [4.183, 2.059, 3.158], [1.357, 10.373, 6.433], [7.741, 5.228, 5.068], [10.308, 0.104, 3.827], [2.923, 5.377, 8.307], [6.233, 3.052, 7.046], [9.129, 1.143, 1.175]], "Zn": [[7.006, 3.311, 1.96], [3.088, 2.338, 6.853], [2.204, 7.437, 6.274], [1.169, 5.648, 0.309]]}}, "structure_relaxed_by_dft": {"cubic_cell_side_angstrom": 10.644, "positions_angstrom": {"Ga": [[6.608, 6.276, 1.942], [5.534, 7.58, 6.585], [4.271, 5.22, 5.491], [7.566, 1.644, 4.243], [7.351, 8.431, 9.102], [10.437, 2.644, 6.265], [5.329, 10.596, 6.046], [9.101, 4.924, 8.031], [7.84, 2.712, 9.529]], "In": [[4.228, 10.425, 8.867], [8.691, 0.321, 6.949], [4.133, 3.085, 10.234], [7.12, 9.035, 3.84], [9.894, 4.509, 2.116], [1.07, 7.392, 2.972], [0.117, 7.879, 9.17], [4.148, 7.83, 0.982], [3.676, 9.667, 3.746]], "O": [[0.342, 6.944, 4.904], [4.676, 1.126, 10.471], [3.156, 0.615, 2.287], [4.866, 6.493, 2.579], [9.518, 1.804, 9.979], [5.879, 6.059, 5.339], [6.846, 3.196, 5.074], [1.542, 3.125, 5.784], [5.363, 8.797, 4.905], [7.833, 2.019, 7.793], [2.487, 3.404, 8.846], [8.495, 9.057, 7.702], [8.079, 7.316, 5.208], [3.665, 3.39, 1.61], [3.929, 6.644, 6.988], [7.828, 5.096, 3.041], [0.373, 3.932, 0.331], [2.466, 9.024, 5.317], [4.233, 0.82, 4.768], [8.778, 7.65, 10.065], [1.336, 0.669, 4.644], [6.509, 6.992, 8.201], [8.216, 10.051, 0.721], [8.25, 4.604, 9.666], [1.731, 6.572, 9.409], [4.241, 5.268, 9.784], [10.322, 6.526, 1.52], [0.276, 0.724, 1.938], [7.713, 7.728, 2.369], [10.358, 3.58, 7.959], [2.456, 8.804, 2.288], [6.003, 3.47, 9.078], [8.338, 0.226, 3.146], [1.1, 4.695, 3.127], [1.842, 1.186, 10.219], [9.692, 4.422, 5.397], [0.338, 9.102, 0.221], [9.745, 6.576, 7.749], [8.88, 2.736, 2.385], [5.081, 9.271, 7.322], [10.224, 8.904, 2.946], [1.561, 5.668, 6.897], [7.09, 0.176, 5.428], [6.085, 7.184, 0.21], [6.206, 9.775, 9.656], [6.124, 1.755, 2.801], [3.269, 9.294, 10.404], [5.125, 1.409, 7.265], [6.312, 4.7, 0.916], [0.777, 8.618, 7.345], [5.451, 9.512, 2.17], [7.245, 1.838, 0.446], [4.136, 3.83, 4.098], [2.759, 0.532, 7.525], [4.3, 3.98, 6.886], [2.848, 5.996, 4.501], [9.326, 1.658, 5.093], [2.489, 6.385, 1.47], [0.06, 1.055, 7.381], [9.908, 9.736, 5.541], [7.524, 4.718, 7.044]], "Sn": [[0.667, 2.575, 9.471], [3.361, 5.09, 2.677], [1.007, 4.974, 5.121], [6.167, 0.099, 0.757], [1.882, 10.355, 0.909], [9.266, 8.345, 1.237], [9.667, 7.88, 6.248], [6.296, 5.515, 9.665], [4.16, 2.057, 3.164], [1.355, 10.362, 6.411], [7.74, 5.22, 5.062], [10.3, 0.125, 3.823], [2.921, 5.373, 8.291], [6.221, 3.058, 7.042], [9.118, 1.135, 1.173]], "Zn": [[6.99, 3.316, 1.969], [3.094, 2.332, 6.829], [2.225, 7.436, 6.256], [1.16, 5.639, 0.293]]}}, "run_times": ["r²SCAN response to a field in our DFT code, 4 runs (98 to 101 atoms): 33 to 35 s each on one H100."]}